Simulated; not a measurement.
{"formula": "NiPt2Se6", "space_group": "C2/m", "property": "phonon spectrum", "method": {"name": "harmonic phonons by finite displacements in r²SCAN+rVV10", "program": "The DFT code for the forces and phonopy 4.13 for the interpolation, with our own scripts for the force constants and sums", "known_error": "In our tests on crystals that r²SCAN makes metals without moments, the entropy at 298 K was typically 2% from the measured one and at worst 13% too low (13 crystals), the highest optical frequency at Γ, without any longitudinal shift, typically 4% and at worst 14% (14), and the zone's boundary wasn't tested."}, "notes": ["The force constants are from frozen waves at 6 distinct wavevectors, on a superlattice that is at least 7 Å across. The softest waves were calculated again with more k-points.", "The electrons are smeared by 0.15 eV, which weakens any anomaly that comes from the Fermi surface.", "The sums over the modes are given whether or not the crystal survives to each temperature, and leave out anharmonicity, thermal expansion and the electrons' part.", "The k-points can move a metal's low modes far: in our tests a denser mesh raised one by half in one metal, and made a large imaginary one real in another.", "An instability that the Fermi surface causes between the calculated wavevectors could be missed, as could a weak one to a uniform strain.", "The Debye temperature is that of a Debye spectrum with the same mean frequency, and can lie far from the usual one, which rests on the sound waves.", "The dispersion's lines are in the reciprocal axes of the conventional cell, and run from Γ up to the wave that doubles the primitive cell. A point with * is interpolated, which is least sure for the lowest branches, and can make a real mode imaginary. On a superlattice under 10 Å across, a low mode with * can be off by half or more, as one was in our test of HfVGe.", "Wavevectors q are in the reciprocal axes of the conventional cell.", "The values leave out spin–orbit coupling."], "caution": "Some of these results are doubtful; see the notes after them.", "values": {"has_imaginary_modes": false, "highest_frequency_cm-1": 288, "optical_frequencies_at_gamma_cm-1": [61, 72, 80, 81, 127, 131, 149, 164, 179, 180, 185, 193, 194, 206, 210, 215, 218, 218, 223, 223, 226, 259, 276, 286], "frequencies_at_zone_boundary_cm-1": {"q = (1, 0, 1/2)": [17, 17, 39, 60, 72, 82, 86, 126, 129, 151, 166, 179, 180, 184, 193, 195, 206, 210, 215, 219, 219, 223, 224, 228, 262, 278, 288], "q = (0, 0, 1/2)": [23, 28, 42, 45, 70, 78, 96, 98, 146, 156, 158, 177, 181, 183, 188, 190, 209, 212, 215, 216, 220, 221, 225, 228, 259, 278, 286], "q = (1, 0, 0)": [37, 39, 44, 49, 70, 76, 89, 101, 148, 156, 160, 177, 182, 184, 188, 189, 207, 213, 215, 216, 221, 222, 226, 226, 261, 277, 286], "q = (1/2, 1/2, 1/2)": [75, 80, 92, 101, 113, 121, 140, 141, 149, 154, 158, 177, 178, 179, 182, 183, 206, 208, 210, 213, 214, 215, 222, 225, 267, 270, 282], "q = (1/2, 1/2, 0)": [78, 80, 92, 100, 112, 121, 138, 141, 147, 153, 161, 175, 178, 179, 181, 184, 204, 209, 209, 214, 215, 215, 222, 223, 267, 269, 281]}, "dispersion_cm-1": {"(ζ, 0, 0)": {"ζ = 0": [0, 0, 0, 61, 72, 80, 81, 127, 131, 149, 164, 179, 180, 185, 193, 194, 206, 210, 215, 218, 218, 223, 223, 226, 259, 276, 286], "ζ = 1/2*": [22, 25, 40, 49, 65, 85, 95, 103, 147, 148, 164, 178, 181, 182, 190, 194, 207, 211, 214, 216, 219, 223, 224, 227, 260, 276, 286], "ζ = 1": [37, 39, 44, 49, 70, 76, 89, 101, 148, 156, 160, 177, 182, 184, 188, 189, 207, 213, 215, 216, 221, 222, 226, 226, 261, 277, 286]}, "(0, ζ, 0)": {"ζ = 0": [0, 0, 0, 61, 72, 80, 81, 127, 131, 149, 164, 179, 180, 185, 193, 194, 206, 210, 215, 218, 218, 223, 223, 226, 259, 276, 286], "ζ = 1/2*": [76, 81, 95, 97, 110, 124, 136, 144, 145, 155, 159, 176, 177, 177, 181, 187, 205, 206, 211, 213, 214, 215, 222, 224, 267, 269, 281], "ζ = 1": [37, 39, 44, 49, 70, 76, 89, 101, 148, 156, 160, 177, 182, 184, 188, 189, 207, 213, 215, 216, 221, 222, 226, 226, 261, 277, 286]}, "(0, 0, ζ)": {"ζ = 0": [0, 0, 0, 61, 72, 80, 81, 127, 131, 149, 164, 179, 180, 185, 193, 194, 206, 210, 215, 218, 218, 223, 223, 226, 259, 276, 286], "ζ = 1/4*": [10, 22, 38, 45, 63, 87, 93, 105, 147, 148, 163, 178, 181, 182, 192, 193, 207, 211, 215, 217, 219, 223, 224, 227, 259, 277, 286], "ζ = 1/2": [23, 28, 42, 45, 70, 78, 96, 98, 146, 156, 158, 177, 181, 183, 188, 190, 209, 212, 215, 216, 220, 221, 225, 228, 259, 278, 286]}}, "density_of_states": {"bin_width_cm-1": 20, "percent_of_modes": [0, 2, 4, 5, 8, 4, 5, 11, 10, 10, 18, 12, 0, 7, 4]}, "mean_frequency_cm-1": 171, "mean_frequency_by_element_cm-1": {"Ni": 239, "Pt": 146, "Se": 168}, "debye_temperature_of_the_mean_frequency_K": 328, "widest_gap_cm-1": 31, "branch_groups": [{"branches": 24, "range_cm-1": [0, 228], "kinetic_energy_percent": {"Se": 73, "Pt": 25}}, {"branches": 3, "range_cm-1": [259, 288], "kinetic_energy_percent": {"Ni": 80, "Se": 20}}], "zero_point_energy_meV_per_atom": 31.8, "vibrational_free_energy_meV_per_atom": {"50 K": 31, "100 K": 28, "200 K": 9, "298 K": -20, "600 K": -153, "1000 K": -389}, "vibrational_entropy_J_per_K_mol_atoms": {"50 K": 3.4, "100 K": 10.9, "200 K": 24.1, "298 K": 33.1, "600 K": 50.0, "1000 K": 62.6}, "isochoric_heat_capacity_J_per_K_mol_atoms": {"50 K": 6.5, "100 K": 15.4, "200 K": 21.7, "298 K": 23.4, "600 K": 24.5, "1000 K": 24.8}, "isochoric_specific_heat_at_298_K_J_per_g_K": 0.228, "mean_on_site_force_constant_N_per_m": {"Ni": 216, "Pt": 300, "Se": 144}, "rms_displacement_along_one_axis_at_298_K_Å": {"Ni": 0.086, "Pt": 0.08, "Se": 0.091}, "rms_displacement_along_one_axis_at_0_K_Å": {"Ni": 0.04, "Pt": 0.029, "Se": 0.04}, "rms_displacement_by_axis_at_298_K_Å": {"Ni": {"a": 0.102, "b": 0.078, "c": 0.086}, "Pt": {"a": 0.097, "b": 0.068, "c": 0.084}, "Se": {"a": 0.099, "b": 0.086, "c": 0.094}}}, "structure": {"cell": {"a": 11.581, "b": 3.628, "c": 10.14, "beta": 113.79}, "sites": [["Ni", "2a", 0, 0, 0], ["Pt", "4i", 0.3363, 0, 0.6705], ["Se", "4i", 0.0031, 0, 0.237], ["Se", "4i", 0.3259, 0, 0.4181], ["Se", "4i", 0.3514, 0, 0.923]], "relaxed_in": "r²SCAN+rVV10", "starting_structure": "a calculated one from the Alexandria database"}, "ground_state": {"method": "r²SCAN+rVV10", "program": "dft", "energy_above_hull_meV_per_atom": 30, "magnetic_order": "none"}, "notes_on_the_results": {"notes": ["The zone's boundary is listed only where a wave doubles the cell. The softest mode there has 51% of its kinetic energy on Se and 43% on Pt, and moves the atoms mostly along b.", "The displacements are rough, since they rest on long waves that slide layers, chains or molecules past one another.", "It's calculated as a metal, without LO–TO splitting, so if the real crystal has a gap, the top of each band of modes may be too low.", "The remaining notes are on the crystal's structure and ground state.", "The ground state's bands, in r²SCAN+rVV10, touch or overlap only slightly, and that functional can close a real gap.", "Spin–orbit coupling takes the ground state's density of states at the Fermi level from 0.11 to 0.14 per eV per atom."]}, "run_times": {"this_property": ["r²SCAN+rVV10 single point, 102 runs: from 12 s (9 atoms, 288 k-points) to 2.2 min (18 atoms, 384 k-points) on 16 vCPUs, summing to 78 min.", "phonopy, phonon spectrum and thermal properties from given force constants (9 atoms): 2 s on 4 vCPUs (Intel Xeon).", "phonopy, phonon density of states from given force constants (9 atoms): 2 s on 4 vCPUs (Intel Xeon).", "phonopy, phonon dispersion from given force constants (9 atoms): 2 s on 4 vCPUs (Intel Xeon).", "Together these used 21 vCPU-hours."]}}